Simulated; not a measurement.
{"formula": "Nb6FeAl", "space_group": "Pm-3", "property": "magnetocrystalline anisotropy and orbital moments", "method": {"name": "r²SCAN with spin–orbit coupling, by second variation with a local stand-in for r²SCAN's exchange–correlation kernel in the spins' response", "program": "dft", "known_error": "We haven't tested its orbital moments against measurements."}, "notes": ["In the calculated order, spins are opposed in all of the Fe–Fe pairs at 5.14 Å and in none at 7.27 Å. The real crystal's pattern can be another.", "Orbital moments are means over a site's atoms, within atomic spheres, in second variation, and positive where parallel to the atom's spin.", "The finest k-mesh has 125 points, with 152 empty bands and a smearing of 0.1 eV.", "The remaining notes are on the crystal's structure and ground state.", "r²SCAN puts the magnetic metals Cr, Fe and Co too low in energy beside many of their compounds, so one that has been made can seem unstable, most of all where that element is among its competing phases.", "r²SCAN can give a metal moments that are too large, or that the real one lacks, and can choose the wrong order."], "structure": {"cell": {"a": 5.14}, "sites": [["Nb", "6f", 0.2437, 0, 0.5], ["Fe", "1a", 0, 0, 0], ["Al", "1b", 0.5, 0.5, 0.5]], "relaxed_in": "r²SCAN", "starting_structure": "a calculated one from the Alexandria database"}, "values": {"anisotropy_constant_MJ_per_m3": null, "orbital_moments_μB": {"spins along a": {"Fe": 0.048}}}, "ground_state": {"method": "r²SCAN", "program": "dft", "energy_above_hull_meV_per_atom": 27, "magnetic_order": "antiferromagnetic"}, "notes_on_the_results": {"notes": ["Spin–orbit coupling is added to the collinear state by second variation. In r²SCAN the spin moments within atomic spheres are Fe ±2.44 μB.", "The crystal and its order are cubic, so to second order in the coupling no direction is favoured. The fourth-order constant that is left isn't calculated. In a metal it is usually some hundredths of a MJ/m³, but can be much more where an atom has a large orbital moment."]}, "run_times": {"this_property": ["r²SCAN single point with force-theorem magnetic anisotropy (16 atoms, 5×5×5 k-mesh, spin-polarised): 26 s on 16 vCPUs (AMD EPYC)."]}}